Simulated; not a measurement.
{"formula": "Co2Ir3Pt2", "space_group": "Cmmm", "property": "magnetic ground state among collinear orders", "method": {"name": "r²SCAN", "program": "dft", "known_error": "On metals of V to Ni other than oxides and halides in our tests, it told rightly whether a magnet has a net moment or is an antiferromagnet in 82 of 96, made strong magnets' net moments 14% too large on average, and gave moments to 13 of 22 that have no magnetic order. Its competing phases and elements may have used any of our builds. Put on one zero, their energies agreed within 0.13 meV per atom in nine of ten, but about one magnetic run in fifty ended in another state."}, "notes": ["The moments are spins alone, and a site's is that within a sphere whose radius is about 0.4 of its atom's shortest bond.", "A label such as Ir1 counts that element's sites, in the structure's order.", "The values with spin–orbit coupling rest on a further run, with no atom moved and the spins started along c. All the others leave it out.", "r²SCAN puts the magnetic metals Cr, Fe and Co too low in energy beside many of their compounds, so one that has been made can seem unstable, most of all where that element is among its competing phases.", "Plain r²SCAN's moments in the antiferromagnetic metals that we tested were about right where the measured ones are large, but 1 to 2 μB too high where those are about 2 μB or less. Plain r²SCAN also gives moments, small or large, to many metals that have no magnetic order."], "caution": "Some of these results are doubtful; see the notes after them.", "values": {"magnetic_order": "antiferromagnetic", "kind_of_order_is_decided_in_this_method": false, "net_moment_μB_per_formula_unit": 0.0, "site_moments_μB": {"Co": [2.13, -2.13], "Ir1": [0.11, -0.11], "Ir2": [0.2, -0.2], "Pt": [0.24, -0.24]}, "with_spin_orbit": {"sizes_of_spin_moments_μB": {"Co": 2.1, "Ir": 0.16, "Pt": 0.24}}, "without_it_on_the_same_k_points": {"sizes_of_spin_moments_μB": {"Co": 2.14, "Ir": 0.18, "Pt": 0.25}}, "list_of_orders": [{"order": "parallel spins", "energy_meV_per_magnetic_atom": 0}, {"order": "the ground state's order (spins opposed in none of the Co–Co pairs at 2.70 Å, all at 6.09 Å and none at 7.44 Å)", "energy_meV_per_magnetic_atom": 1.6}, {"order": "spins opposed in none of the Co–Co pairs at 2.70 Å, all at 6.09 Å and all at 7.44 Å", "energy_meV_per_magnetic_atom": 7.5}, {"order": "spins opposed in none of the Co–Co pairs at 2.70 Å, none at 6.09 Å and all at 7.44 Å", "energy_meV_per_magnetic_atom": 10.4}, {"order": "spins opposed in all of the Co–Co pairs at 2.70 Å, half at 6.09 Å and none at 7.44 Å", "energy_meV_per_magnetic_atom": 163}]}, "structure": {"cell": {"a": 2.693, "b": 26.785, "c": 2.693}, "sites": [["Co", "4i", 0, 0.139, 0], ["Ir", "2a", 0, 0, 0], ["Ir", "4j", 0, 0.4284, 0.5], ["Pt", "4j", 0, 0.2942, 0.5]], "relaxed_in": "r²SCAN", "starting_structure": "a calculated one from the Alexandria database"}, "ground_state": {"method": "r²SCAN", "program": "dft", "energy_above_hull_meV_per_atom": 81}, "notes_on_the_results": {"notes": ["By their coarse meshes of k-points, the list's energies can be several meV off.", "The magnetic order is undecided, since the lowest states are too close to rank with confidence. One of them has a net moment of 4.9 μB per formula unit, and the values are for another. Spins are parallel out to 6.02 Å, and opposed in all of the Co–Co pairs at 6.09 Å and in all at 6.66 Å. The spins form (010) layers 5.9 to 7.4 Å apart, two up and two down.", "This is the lowest state found from 16 collinear starts. The list's distances and energies, per Co, are from rougher runs with fewer k-points, on the structure relaxed from parallel spins. With the two compared states relaxed and with the full k-points, this state lies 2.6 meV per Co below parallel spins. The list leaves out further states, from +61 up."]}}